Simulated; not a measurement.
{"formula": "Mg2Zr3NiIr2Al", "space_group": "Amm2", "property": "orbital make-up of the electronic states", "method": {"name": "r²SCAN, with Löwdin's projections of the states", "program": "our DFT code", "known_error": "In our tests on 61 crystals, our DFT code and VASP agreed within 0.05 eV on a centre and 1 point on a share nine times in ten, but another choice of orbitals often changes a share by 10 to 60% of itself, and typically moves a centre by 0.1 eV, or by 0.3 for an early metal's d and 0.7 for a metal's p."}, "notes": ["Our DFT code projects the states on free atoms' orbitals, made orthogonal by Löwdin's method, and our own script averages over energy, so counts and shares are approximate.", "A shell's centre is the mean energy of the middle 80% of its filled states, over all its element's atoms, and its marks are the means around their 10% and 90% points. Its count includes its share of the bonds, so a formally empty shell has one too.", "Energies are from the Fermi level, and states are counted down to −12 eV, or −17 for Zr 4d and Al 3p. A shell may have gaps between its marks, so its centre is a mean and needn't be a level. Weight in a distant band can pull a mark far out, and the centre too.", "Densities of states are of both spins, and are converged to about 5%, except beside narrow peaks and in dips. Those at the Fermi level are averaged over about 0.1 eV, so beside a steep edge they take in its tail.", "The rest of the states lies in shells that aren't named, such as most elements' outer s, or in no orbital, as between the atoms. Most metals' empty p shells aren't projected on, so their neighbours' counts and shares take in part of that weight.", "These states are calculated without spin–orbit coupling, which would split Ir 5d."], "values": {"filled_shells": {"Zr 4d": {"electrons_per_atom": 3.2, "centre_eV": -2.44, "lower_mark_eV": -4.7, "upper_mark_eV": -0.3}, "Ni 3d": {"electrons_per_atom": 9.0, "centre_eV": -2.01, "lower_mark_eV": -2.8, "upper_mark_eV": -1.1}, "Ir 5d": {"electrons_per_atom": 8.1, "centre_eV": -3.1, "lower_mark_eV": -4.3, "upper_mark_eV": -1.7}, "Al 3p": {"electrons_per_atom": 2.5, "centre_eV": -3.2, "lower_mark_eV": -5.7, "upper_mark_eV": -0.5}}, "states_at_the_fermi_level_per_eV_per_atom": 0.69, "mean_states_per_eV_per_atom_in_ranges_from_the_fermi_level": {"−1.5 to 0 eV": 0.61, "−0.3 to 0 eV": 0.73, "0 to 0.3 eV": 0.59, "0 to 1.5 eV": 0.56}, "shares_at_the_fermi_level_percent": {"Zr 4d": 47, "Ir 5d": 12, "Al 3p": 9, "Ni 3d": 7, "the rest": 25}, "states_at_the_fermi_level_per_eV_per_atom_of_its_element": {"Zr 4d": 0.96, "Ni 3d": 0.43, "Ir 5d": 0.38, "Al 3p": 0.54}}, "structure": {"cell": {"a": 3.464, "b": 12.599, "c": 7.294}, "sites": [["Mg", "4d", 0, 0.1208, 0], ["Zr", "2b", 0.5, 0, 0.303], ["Zr", "4e", 0.5, 0.2013, 0.6684], ["Ni", "2b", 0.5, 0, 0.8458], ["Ir", "4d", 0, 0.1651, 0.379], ["Al", "2a", 0, 0, 0.6268]], "relaxed_in": "r²SCAN", "starting_structure": "a calculated one from the Open Quantum Materials Database"}, "ground_state": {"method": "r²SCAN", "program": "our DFT code", "energy_above_hull_meV_per_atom": 39, "magnetic_order": "none"}, "notes_on_the_results": {"notes": ["Within 1.5 eV of the Fermi level the density of states, per eV and atom and averaged over about 0.1 eV, is highest (0.92) at the upper end of that range. Within 1.5 eV of the Fermi level it is lowest (0.28) at +0.80 eV."]}, "run_times": {"this_property": ["Our DFT code, r²SCAN single point with density of states (9 atoms, 360 k-points, 2,299-point k-mesh for the density of states): 41 s on 16 vCPUs (AMD EPYC)."]}}